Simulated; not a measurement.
{"material": "amorphous SiO₂/largely crystalline HfO₂ with an oxide layer of 75% Al and 25% P", "family": "dipole layers between amorphous silica and largely crystalline hafnia", "design": {"dopant": "Al", "codopant": "P", "share": 25}, "added_cations_1e14_per_cm2": {"Al": 5.44, "P": 1.81}, "method": "Learned potentials made this structure. NEP89 quenched the two films, and PET-MAD relaxed them, and then, with every mass set to 25 u, melted the middle of the stack at 5000 K, held it at 3200 K for 4.5 ps, cooled it to 1400 K in 9 ps and then to 100 K, and relaxed it. r²SCAN at 500 eV (PAW, Γ point, dipole correction) then relaxed it for up to 12 steps, towards 0.12 eV/Å. Atoms tagged 0 stayed where the potentials put them, and those tagged 2 moved as one body. The undoped stacks' and crystalline oxides' values were calculated beforehand in the DFT code, with the same PAW files. A threshold shift is the vacuum step of a blank, which is the same stack with a layer of HfO₂, less this stack's. In trials with P alone, no chain of bonds joined the silica to the hafnia in 3 of 16 cells. The shift of such a cell is that of two separate faces with the oxide between them, and not of a bonded gate stack.", "check_against_measurements": "This method missed its check: for six elements, differences between mean shifts were 0.32 V off, where 0.25 was allowed and predicting no change gives 0.44. That supports a large change's direction, and not its size. The other quantities are unchecked. Measured with Al alone, in other stacks: +40 mV for each 10¹⁴/cm² (Suarez-Segovia et al., IEEE Electron Device Letters), and +0.12 V for 0.56 nm of its oxide (Zheng et al., IEEE Transactions on Electron Devices, 2022). No measured shift was compared for P.", "limits": "There is no silicon channel, gate metal or fixed charge, and the layer was put at the interface by hand. The potentials have no explicit long-range electrostatics. PET-MAD's energies favour large dipoles more than r²SCAN's do, so it probably exaggerates differences between layers. The slab's free faces can set its gap. The melt's height is fixed by an assumed volume for each oxide, which the added thickness mostly repeats.", "note": "This is one small glass. Its step scatters from glass to glass by 0.6 to 1.2 V, depending on the layer, so only the mean of many is a prediction. A state's shares are as the DFT code divides it among the atoms, and another division would give other shares.", "zero_of_the_shifts": "The blank only adds HfO₂ to HfO₂, which should shift nothing, yet its vacuum step lies 0.26 ± 0.05 V from that of the stack with no layer, for an unknown cause. So the zero of these shifts is unsure by about that much, and those from the blank were mostly more negative than the measured ones.", "threshold_shift_of_all_cells_V": {"mean": 0.041, "standard_error": 0.094, "cells": 127, "mean_from_the_stack_with_no_layer": 0.302}, "r2SCAN": {"vacuum_step_hafnia_less_silica_eV": -1.963, "slab_gap_eV": 3.892, "highest_filled_state_shares": {"Si": 0.02, "O": 0.95, "Hf": 0.0, "Al": 0.03, "P": 0.0}, "lowest_empty_state_shares": {"Si": 0.0, "O": 0.46, "Hf": 0.54, "Al": 0.0, "P": 0.0}, "threshold_shift_V": 0.046, "largest_force_left_eV_per_angstrom": 0.109, "dopants": {"Al": {"effective_coordination_number": 4.0, "oxygen_bond_angstrom": 1.78, "share_of_its_oxygens_on_Si": 0.33, "share_of_its_oxygens_on_Hf": 0.52}, "P": {"effective_coordination_number": 3.97, "oxygen_bond_angstrom": 1.535, "share_of_its_oxygens_on_Si": 0.25, "share_of_its_oxygens_on_Hf": 0.38}}, "Si_O_Si_bridges": 43, "oxygens_on_one_Si": 10, "O_O_bonds": 0}, "structure_from_the_learned_potentials": {"cell_angstrom": [10.5, 10.5, 29.0], "elements": "Si Si O O Si O Si O O O O O Si O O O Si O O O O Si O O Si O O O O O Si O O O O O O Si O O Si O O O Si O O O O O O Si O Si O O O Si O Si Si O Si Si Si Si Si O Si O Si O O O O Hf O Hf O O Hf O O Hf Hf Hf O Hf Hf O Hf O O O O O O O O Hf Hf O O O Hf Hf O Hf O O O O O Hf O O Hf Hf O O O Hf O O O O O Hf O O O Hf Hf O O O O Hf Hf Hf O O O O Al O Al O O P O O Al Al O O O O O O Al P O Al O O", "tags": "1110110010101001010011110011100110001110111001110010000001111010000001102221222211111211211112222121222122122211211222111121112111222122112121211111111111111111111111", "positions_angstrom": [[10.142, 7.661, 11.417], [10.195, 4.816, 11.093], [9.451, 7.74, 9.967], [8.092, 8.083, 7.757], [0.22, 2.907, 9.028], [8.972, 7.78, 12.508], [3.524, 4.917, 7.782], [3.116, 3.634, 6.838], [2.789, 10.223, 10.709], [4.098, 6.416, 5.291], [3.966, 3.036, 11.295], [0.769, 2.7, 5.862], [1.728, 10.033, 11.891], [2.774, 8.664, 6.261], [2.64, 6.227, 7.424], [7.352, 1.444, 9.914], [5.498, 5.743, 5.923], [0.321, 4.409, 9.642], [1.29, 6.825, 5.335], [4.812, 10.078, 5.855], [4.2, 8.031, 10.194], [4.72, 3.478, 9.929], [0.347, 6.206, 11.566], [5.397, 10.31, 10.347], [6.309, 0.128, 6.049], [5.06, 5.32, 7.43], [5.439, 8.278, 12.519], [4.132, 6.092, 12.215], [3.595, 4.483, 9.319], [6.863, 2.955, 7.492], [2.055, 2.389, 6.818], [5.047, 2.186, 9.007], [3.425, 1.545, 13.398], [10.346, 6.828, 7.676], [1.585, 2.335, 8.376], [8.13, 5.674, 8.77], [0.969, 0.929, 12.138], [6.558, 0.636, 11.123], [5.899, 1.659, 12.247], [6.619, 6.899, 5.867], [10.368, 2.023, 11.748], [10.162, 1.887, 10.151], [9.805, 9.878, 13.892], [3.594, 10.123, 8.29], [2.75, 7.057, 6.03], [8.557, 4.91, 11.131], [6.198, 4.152, 10.121], [7.566, 10.308, 12.017], [6.418, 1.572, 5.29], [9.166, 7.465, 5.435], [9.04, 1.858, 12.692], [3.431, 10.082, 6.684], [10.021, 4.987, 5.924], [7.791, 7.989, 6.15], [2.642, 0.963, 6.32], [6.151, 4.342, 5.316], [6.517, 0.387, 7.634], [5.014, 7.21, 11.414], [0.772, 8.794, 11.58], [4.019, 9.63, 9.827], [4.595, 2.496, 12.679], [9.66, 3.036, 7.845], [7.284, 5.353, 10.181], [9.029, 7.041, 8.596], [10.364, 6.546, 6.065], [6.956, 3.012, 5.859], [6.589, 1.735, 8.52], [8.534, 3.008, 5.463], [9.867, 3.431, 6.27], [0.186, 3.591, 12.025], [9.034, 8.469, 13.975], [7.341, 9.453, 5.596], [6.105, 7.484, 23.704], [8.497, 9.233, 21.697], [3.297, 0.483, 23.652], [4.137, 4.029, 16.856], [5.776, 2.234, 21.893], [9.914, 0.48, 22.182], [6.104, 0.484, 23.704], [3.248, 9.235, 21.695], [9.048, 5.761, 15.876], [7.931, 1.939, 18.155], [3.777, 2.113, 17.647], [3.398, 2.17, 19.554], [0.458, 3.769, 17.867], [7.248, 9.233, 23.282], [0.199, 4.652, 19.721], [8.782, 0.773, 16.897], [4.663, 7.484, 22.178], [3.832, 5.548, 15.38], [3.66, 9.044, 19.55], [4.676, 8.603, 17.88], [9.633, 7.398, 14.974], [5.776, 5.733, 21.892], [3.247, 2.235, 21.695], [0.855, 0.48, 23.708], [3.247, 5.737, 21.695], [7.087, 7.205, 18.997], [8.545, 3.984, 23.656], [8.782, 6.056, 19.285], [2.0, 5.731, 23.282], [6.104, 3.985, 23.706], [0.525, 9.232, 21.894], [4.647, 7.277, 20.144], [7.25, 5.733, 23.283], [2.0, 2.231, 23.282], [2.273, 4.738, 18.055], [7.249, 2.232, 23.283], [0.855, 3.982, 23.71], [3.296, 3.983, 23.65], [4.648, 5.87, 17.87], [7.522, 9.101, 14.355], [8.497, 2.235, 21.698], [3.746, 7.189, 16.571], [1.904, 7.799, 16.755], [3.297, 7.484, 23.654], [9.912, 7.481, 22.183], [4.664, 3.984, 22.178], [2.114, 7.427, 19.44], [2.155, 9.968, 18.604], [6.945, 4.716, 19.381], [2.16, 5.509, 19.902], [0.525, 5.731, 21.896], [10.496, 10.058, 17.352], [2.037, 4.572, 13.789], [9.94, 7.509, 20.03], [0.524, 2.232, 21.897], [6.62, 8.112, 17.198], [3.951, 4.079, 20.006], [4.356, 0.43, 20.037], [0.856, 7.481, 23.707], [2.001, 9.23, 23.281], [9.913, 3.981, 22.183], [6.39, 6.596, 10.721], [8.546, 7.484, 23.657], [8.546, 0.482, 23.655], [7.737, 9.644, 17.2], [0.611, 8.26, 18.182], [4.664, 0.485, 22.179], [1.655, 0.879, 17.211], [5.775, 9.234, 21.892], [1.492, 2.196, 18.91], [8.497, 5.736, 21.697], [5.998, 3.647, 16.935], [5.801, 8.823, 14.067], [8.293, 1.398, 15.008], [8.366, 0.323, 13.492], [0.55, 4.726, 15.91], [0.389, 2.749, 14.408], [3.377, 0.21, 14.179], [9.872, 6.76, 17.663], [2.379, 3.112, 15.849], [9.113, 2.812, 14.229], [3.759, 5.121, 13.613], [8.935, 4.437, 17.722], [5.259, 7.971, 15.51], [7.34, 6.496, 16.392], [10.493, 2.039, 16.908], [8.558, 4.359, 14.613], [4.814, 10.281, 14.372], [5.708, 6.038, 19.349], [1.362, 3.804, 14.911], [2.614, 0.32, 15.492], [7.325, 3.567, 18.048], [2.583, 9.71, 13.287], [4.792, 3.703, 13.694]]}, "structure_after_r2SCAN": {"cell_angstrom": [10.5, 10.5, 29.0], "elements": "Si Si O O Si O Si O O O O O Si O O O Si O O O O Si O O Si O O O O O Si O O O O O O Si O O Si O O O Si O O O O O O Si O Si O O O Si O Si Si O Si Si Si Si Si O Si O Si O O O O Hf O Hf O O Hf O O Hf Hf Hf O Hf Hf O Hf O O O O O O O O Hf Hf O O O Hf Hf O Hf O O O O O Hf O O Hf Hf O O O Hf O O O O O Hf O O O Hf Hf O O O O Hf Hf Hf O O O O Al O Al O O P O O Al Al O O O O O O Al P O Al O O", "tags": "1110110010101001010011110011100110001110111001110010000001111010000001102221222211111211211112222121222122122211211222111121112111222122112121211111111111111111111111", "positions_angstrom": [[10.255, 7.706, 11.372], [10.293, 4.852, 11.08], [9.495, 7.752, 9.955], [8.092, 8.083, 7.757], [0.23, 2.929, 9.019], [9.123, 7.84, 12.502], [3.524, 4.917, 7.782], [3.116, 3.634, 6.838], [2.939, 10.257, 10.731], [4.098, 6.416, 5.291], [4.026, 3.122, 11.339], [0.769, 2.7, 5.862], [1.854, 10.077, 11.885], [2.774, 8.664, 6.261], [2.64, 6.227, 7.424], [7.421, 1.46, 9.883], [5.498, 5.743, 5.923], [0.364, 4.434, 9.615], [1.29, 6.825, 5.335], [4.812, 10.078, 5.855], [4.328, 8.06, 10.195], [4.757, 3.512, 9.943], [0.451, 6.249, 11.52], [5.521, 10.319, 10.338], [6.309, 0.128, 6.049], [5.06, 5.32, 7.43], [5.654, 8.342, 12.487], [4.313, 6.171, 12.259], [3.619, 4.492, 9.322], [6.863, 2.955, 7.492], [2.055, 2.389, 6.818], [5.068, 2.196, 9.048], [3.581, 1.607, 13.428], [10.346, 6.828, 7.676], [1.585, 2.335, 8.376], [8.13, 5.674, 8.77], [1.14, 1.001, 12.101], [6.67, 0.667, 11.124], [5.989, 1.712, 12.194], [6.619, 6.899, 5.867], [10.528, 2.094, 11.756], [10.198, 1.945, 10.186], [10.046, 9.937, 13.832], [3.594, 10.123, 8.29], [2.75, 7.057, 6.03], [8.65, 4.917, 11.134], [6.241, 4.17, 10.153], [7.691, 10.426, 12.1], [6.418, 1.572, 5.29], [9.166, 7.465, 5.435], [9.263, 1.93, 12.777], [3.431, 10.082, 6.684], [10.021, 4.987, 5.924], [7.791, 7.989, 6.15], [2.642, 0.963, 6.32], [6.151, 4.342, 5.316], [6.517, 0.387, 7.634], [5.169, 7.27, 11.412], [0.89, 8.847, 11.529], [4.128, 9.654, 9.812], [4.725, 2.562, 12.675], [9.66, 3.036, 7.845], [7.354, 5.344, 10.199], [9.029, 7.041, 8.596], [10.364, 6.546, 6.065], [6.956, 3.012, 5.859], [6.589, 1.735, 8.52], [8.534, 3.008, 5.463], [9.867, 3.431, 6.27], [0.351, 3.664, 12.033], [9.301, 8.525, 13.957], [7.341, 9.453, 5.596], [6.759, 7.609, 23.726], [9.151, 9.358, 21.719], [3.951, 0.608, 23.674], [4.577, 4.105, 16.891], [6.43, 2.359, 21.916], [10.568, 0.605, 22.205], [6.758, 0.609, 23.727], [3.902, 9.36, 21.717], [9.483, 5.853, 15.906], [8.366, 2.05, 18.247], [4.233, 2.187, 17.667], [3.902, 2.244, 19.582], [0.923, 3.854, 17.955], [7.903, 9.358, 23.304], [0.729, 4.727, 19.814], [9.214, 0.878, 16.995], [5.317, 7.609, 22.2], [4.206, 5.605, 15.427], [4.212, 9.157, 19.563], [5.167, 8.677, 17.871], [9.99, 7.467, 14.916], [6.43, 5.858, 21.914], [3.901, 2.36, 21.718], [1.509, 0.606, 23.73], [3.901, 5.862, 21.718], [7.614, 7.331, 18.906], [9.199, 4.11, 23.679], [9.278, 6.187, 19.321], [2.655, 5.856, 23.305], [6.758, 4.11, 23.728], [1.18, 9.357, 21.917], [5.256, 7.421, 20.166], [7.904, 5.858, 23.305], [2.654, 2.356, 23.305], [2.735, 4.834, 18.09], [7.904, 2.358, 23.305], [1.509, 4.107, 23.733], [3.95, 4.109, 23.673], [5.097, 5.961, 17.901], [7.788, 9.142, 14.404], [9.151, 2.36, 21.72], [4.162, 7.26, 16.607], [2.337, 7.887, 16.795], [3.951, 7.609, 23.676], [10.567, 7.606, 22.205], [5.318, 4.11, 22.201], [2.685, 7.514, 19.475], [2.677, 10.068, 18.654], [7.423, 4.861, 19.426], [2.716, 5.602, 19.949], [1.179, 5.857, 21.918], [10.945, 10.161, 17.488], [2.343, 4.632, 13.854], [10.518, 7.61, 20.054], [1.178, 2.357, 21.92], [7.072, 8.218, 17.084], [4.443, 4.157, 19.998], [4.924, 0.538, 20.053], [1.511, 7.606, 23.73], [2.656, 9.355, 23.304], [10.567, 4.106, 22.206], [6.519, 6.623, 10.726], [9.2, 7.609, 23.679], [9.2, 0.607, 23.677], [8.209, 9.725, 17.197], [1.097, 8.356, 18.25], [5.318, 0.61, 22.202], [2.086, 0.966, 17.28], [6.429, 9.36, 21.914], [1.98, 2.281, 18.972], [9.151, 5.861, 21.72], [6.442, 3.744, 17.009], [6.069, 8.896, 14.012], [8.658, 1.444, 15.109], [8.596, 0.395, 13.544], [0.945, 4.78, 15.989], [0.746, 2.787, 14.468], [3.57, 0.247, 14.156], [10.32, 6.884, 17.684], [2.758, 3.16, 15.91], [9.47, 2.852, 14.317], [4.043, 5.19, 13.662], [9.399, 4.554, 17.812], [5.605, 8.039, 15.474], [7.745, 6.553, 16.351], [10.921, 2.133, 17.003], [8.963, 4.41, 14.71], [5.008, 10.305, 14.285], [6.235, 6.199, 19.286], [1.718, 3.839, 14.982], [2.897, 0.344, 15.517], [7.786, 3.685, 18.108], [2.711, 9.774, 13.294], [5.031, 3.742, 13.7]]}, "run_times": ["melt and quench of 2 cells with the learned potential PET-MAD, 64 runs (166 atoms): 2,057 to 5,194 s each on 4 vCPUs (AMD EPYC, Intel Xeon).", "r²SCAN relaxation, 127 runs (166 atoms): 99 to 726 s each on 16 vCPUs (AMD EPYC, Intel Xeon).", "HSE06 single point, 4 runs (166 atoms): 439 to 823 s each on 16 vCPUs (AMD EPYC, Intel Xeon)."]}